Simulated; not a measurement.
{"formula": "Bi2Mg4O9", "space_group": "P-3c1", "property": "point defect", "of": {"defect": "Li on Mg's site", "site": ["Mg", "4d", "1/3", "2/3", 0.3124]}, "method": {"name": "HSE06 supercell at one k-point, with the atoms held where r²SCAN left them after a search in PBEsol, and corrected for its size", "program": "VASP 6.6.1, with our DFT code for the band gap and the permittivities, and pydefect 0.10.1 for the correction", "known_error": "Only two deep acceptors' levels were checked, which were 0.06 and 0.13 eV deeper than measured; it binds localised holes less deeply than our study in r²SCAN, by up to 2 eV in the widest gaps."}, "notes": ["Only the nearest neighbours are listed, so longer bonds may be left out.", "In such a compound of Bi, HSE06's gap may be too wide as well as too narrow, and the levels' depths err with it.", "The remaining notes are on the crystal's structure and ground state.", "The gap in r²SCAN is typically 20 to 30% too narrow, by our tests."], "caution": "Some of these results are doubtful; see the notes after them.", "structure": {"cell": {"a": 5.287, "c": 14.23}, "sites": [["Bi", "4c", 0, 0, 0.1406], ["Mg", "4d", "1/3", "2/3", 0.0166], ["Mg", "4d", "1/3", "2/3", 0.3124], ["O", "6f", 0.2966, 0, 0.25], ["O", "12g", 0.0298, 0.3704, 0.9163]], "relaxed_in": "r²SCAN", "starting_structure": "a calculated one from the Alexandria database"}, "values": {"host_band_gap_eV": 2.85, "stable_charges": null, "transition_levels": [{"charges": "+2/0", "above_valence_band_eV": null, "below_conduction_band_eV": null}, {"charges": "0/-1", "above_valence_band_eV": 1.0, "below_conduction_band_eV": 1.85}]}, "ground_state": {"method": "r²SCAN", "program": "our DFT code", "energy_above_hull_meV_per_atom": 0, "magnetic_order": "none"}, "notes_on_the_results": {"notes": ["Charges from +3 to −1 were calculated, in a supercell of 120 atoms whose images lie 10.6 Å apart. There, at one mean-value k-point, away from Γ, VASP relaxed 17 defect structures with PBEsol, and then, with r²SCAN, the best at each charge that the defect held. A relaxation stops, often at its first step in the second functional, once it is predicted to gain under 4 meV more in the first or 8 meV in the second, and that gain is counted. One that runs out of steps may have up to 50 meV left. The size correction (after Kumagai and Oba) uses a static permittivity of 9.8 to 13.7 by axis. Of two sites it is on the one that is lowest at a charge of −1, by 0.27 eV in PBEsol. Its other charges were started only there, and on another site its levels may differ.", "VASP then ran HSE06 on six of the defect's structures and on the perfect cell, with the atoms held. Those are the states that were stable in r²SCAN or might become so, and the hybrid hasn't tested any other charge. The valence-band top is the perfect cell's highest level, moved by r²SCAN's step from its k-point to the true top, and the gap of 2.8 eV is HSE06's by our DFT code. These values leave out spin–orbit coupling, which widens the ground state's gap by 0.04 eV.", "The study in r²SCAN has these doubts. The closed shell at a charge of +1 came out unstable beside a stable open one, from whose structure it wasn't started. So a lower form or spin of it may have been missed, and its energy and levels aren't settled. By this method a hole also traps itself in the perfect crystal, by 0.44 eV, so no more than the rest of its depth binds it to the defect. The hybrid ran only on its structures, so a level beside a charge of +1 isn't settled here either.", "As the Fermi level rises through the gap, the defect's charge seems to go from +2 to 0, then −1. (+2/0) isn't settled, and came out 0.73 eV above the valence-band top and 2.12 eV below the conduction-band bottom. It takes more than one electron at once (negative U), and there the charge +1 lies 0.70 eV higher. (0/−1) lies 1.00 eV above the valence-band top and 1.85 eV below the conduction-band bottom.", "Counting from the valence-band top, the study from r²SCAN's energies, in the same gap, has (+2/0) unsettled at 0.63 eV; (0/−1) at 1.09 eV. That study's energy at a charge of 0 isn't plain r²SCAN's, whose self-interaction tends to spread a carrier. The trapped hole's energy is taken from its orbital, as calculated in the same structure without that carrier. Not all of that study's levels are settled.", "At a charge of −1, it has 6 O at 2.07 to 2.28 Å, where Mg had 6 O at 2.07 to 2.17 Å. At a charge of 0, with one unpaired electron and 65% of the atoms' spin on one O, it has 4 O at 1.94 to 2.35 Å, where Mg had 6 O at 2.07 to 2.17 Å (of which 2 O are now 2.44 to 2.78 Å away), and lies 0.3 Å off the site. At a charge of +2, with one unpaired electron and 86% of the atoms' spin on three O and one Bi, it has 4 O at 1.92 to 2.16 Å, where Mg had 6 O at 2.07 to 2.17 Å (of which 2 O are now 3.26 to 3.45 Å away), and lies 1.5 Å off the site, and one O atom has moved 1.9 Å towards the defect's site, and two O have formed a bond of 1.45 Å.", "At a charge of +2, HSE06 leaves a force of 1.2 eV/Å, net of any in the perfect cell, on an atom, so that state might gain up to some tenths of an eV by relaxing. With self-interaction taken out, the study in r²SCAN traps a hole 1.09 eV from the valence-band top, at a charge of 0. Methods can differ by half an eV or more on such a carrier, even on one structure."]}, "run_times": {"this_property": ["Our DFT code, HSE06 single point with band energies (30 atoms, 36 k-points, bands at 1 k-point): 78 s on 16 vCPUs (AMD EPYC).", "Our DFT code, r²SCAN single point with band energies (30 atoms, 72 k-points, bands at 4 k-points): 20 s on 4 vCPUs (AMD EPYC).", "Our DFT code, r²SCAN DFPT Γ-point phonons, permittivity and Born charges with their ground state (30 atoms, 50 k-points, further k-points of its own for the field's response): 2.0 min on 16 vCPUs (AMD EPYC).", "pydefect, finite-size charge corrections, 30 runs: 2 to 5 s each on 4 vCPUs, summing to 84 s.", "Its runs, timed or not, include those on the perfect crystal, and the semilocal search for the defect's structures."]}}